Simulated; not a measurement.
{"formula": "MoSe2", "space_group": "P6_3/mmc", "property": "point defect", "of": {"defect": "Fe on Mo's site"}, "method": {"name": "HSE06 supercell at one k-point, with the atoms held where r²SCAN+rVV10 left them after a search in PBEsol, and corrected for its size", "program": "VASP 6.6.1, with our DFT code for the band gap and the permittivities, and pydefect 0.10.1 for the correction", "known_error": "Twelve levels of V to Ni in five semiconductors, none an oxide or halide, lay 0.2 eV too near the valence band on average and up to 0.75."}, "notes": ["Charges from +2 to −4 were calculated, in a supercell of 54 atoms whose images lie 9.9 Å apart. There, at one mean-value k-point, away from Γ, VASP relaxed 34 defect structures with PBEsol, and then, with r²SCAN+rVV10, the best at each charge that the defect held. A relaxation stops, often at its first step in the second functional, once it is predicted to gain under 4 meV more in the first or 8 meV in the second, and that gain is counted. One that runs out of steps may have up to 50 meV left. The size correction (after Kumagai and Oba) uses a static permittivity of 6.5 to 16.3 by axis.", "Where Fe has a partly filled d or f shell, its levels are less sure, since its structures and spins are r²SCAN's, and a hybrid too can misplace such a shell.", "Only the nearest neighbours are listed, so longer bonds may be left out.", "The remaining notes are on the crystal's structure and ground state.", "A real form can lie above another if it is made at high pressure or temperature. DFT can also misrank two forms, as r²SCAN puts rutile above anatase, and hcp Co above bcc."], "caution": "Some of these results are doubtful; see the notes after them.", "values": {"host_band_gap_eV": 1.48, "stable_charges": [1, 0, -1, -2], "transition_levels": [{"charges": "+1/0", "above_valence_band_eV": 0.26, "below_conduction_band_eV": 1.22}, {"charges": "0/-1", "above_valence_band_eV": 0.81, "below_conduction_band_eV": 0.67}, {"charges": "-1/-2", "above_valence_band_eV": 0.99, "below_conduction_band_eV": 0.49}]}, "structure": {"cell": {"a": 3.309, "c": 13.224}, "sites": [["Mo", "2b", 0, 0, 0.25], ["Se", "4f", "1/3", "2/3", 0.1248]], "relaxed_in": "r²SCAN+rVV10", "starting_structure": "a calculated one from the Materials Project"}, "ground_state": {"method": "r²SCAN+rVV10", "program": "our DFT code", "energy_above_hull_meV_per_atom": 6, "magnetic_order": "none"}, "notes_on_the_results": {"notes": ["The perfect crystal gains by a distortion that a defect or a carrier set off in another calculation, so it is probably unstable at 0 K, and these numbers are for the undistorted form.", "VASP then ran HSE06 on five of the defect's structures and on the perfect cell, with the atoms held. Those are the states that were stable in r²SCAN or might become so, and the hybrid hasn't tested any other charge. The valence-band top is the perfect cell's highest level, moved by r²SCAN's step from its k-point to the true top, and the gap of 1.5 eV is HSE06's by our DFT code.", "As the Fermi level rises through the gap, the defect's charge goes from +1 to 0, then −1, then −2. (+1/0) lies 0.26 eV above the valence-band top and 1.22 eV below the conduction-band bottom. (0/−1) lies 0.81 eV above the valence-band top and 0.67 eV below the conduction-band bottom. (−1/−2) lies 0.99 eV above the valence-band top and 0.49 eV below the conduction-band bottom.", "Counting from the valence-band top, the study from r²SCAN+rVV10's energies, in the same gap, has (+1/0) at 0.33 eV; (0/−1) at 0.84 eV; (−1/−2) at 1.15 eV.", "At a charge of −2, with four unpaired electrons and 60% of the atoms' spin on one Fe, it has 6 Se at 2.39 to 2.53 Å, where Mo had 6 Se at 2.53 Å. At a charge of −1, with three unpaired electrons and 60% of the atoms' spin on one Fe, it has 6 Se at 2.42 Å, where Mo had 6 Se at 2.53 Å. At a charge of 0, with two unpaired electrons and 52% of the atoms' spin on one Fe, it has 6 Se at 2.42 Å, where Mo had 6 Se at 2.53 Å. At a charge of +1, with one unpaired electron and 46% of the atoms' spin on one Fe, it has 6 Se at 2.40 to 2.44 Å, where Mo had 6 Se at 2.53 Å.", "At a charge of −2, HSE06 leaves a force of 1.4 eV/Å, net of any in the perfect cell, on an atom, so that state might gain up to some tenths of an eV by relaxing.", "The charge −1 is stable by only 0.09 eV, which is within this method's error, so it may not be stable at all.", "The remaining notes are on the crystal's structure and ground state.", "The crystal lies 6 meV per atom above another structure of this formula, one from the Materials Project in space group R3m.", "At its size, the gap in r²SCAN+rVV10 is typically 20 to 40% too narrow, by our tests, and can be under half the real one."]}, "run_times": {"this_property": ["Our DFT code, r²SCAN single point, 2 runs (6 atoms): 4 s (98 k-points) and 5 s (363 k-points) on 4 vCPUs (Intel Xeon).", "Our DFT code, r²SCAN single point with band energies, 4 runs (6 atoms): from 3 s (98 k-points, bands at 22 k-points) to 7 s (98 k-points, bands at 70 k-points) on 4 vCPUs, summing to 19 s.", "Our DFT code, HSE06 single point with band energies (6 atoms, 128 k-points, bands at 3 k-points): 32 s on 16 vCPUs (AMD EPYC).", "Our DFT code, r²SCAN DFPT Γ-point phonons, permittivity and Born charges with their ground state (6 atoms, 128 k-points, 128-point k-mesh for the density and further k-points of its own for the field's response): 53 s on 4 vCPUs (AMD EPYC).", "pydefect, finite-size charge corrections, 38 runs: 2 to 3 s each on 4 vCPUs, summing to 83 s.", "Its runs, timed or not, include those on the perfect crystal, and the semilocal search for the defect's structures."]}}